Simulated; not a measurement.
{"formula": "Cu4SnP10", "space_group": "R3m", "property": "point defect", "of": {"defect": "P vacancy", "site": ["P", "9b", 0.1713, 0.8287, 0.3326]}, "method": {"name": "DD-RSH-CAM supercell at one k-point, with the atoms held where r²SCAN left them after a search in PBEsol, and corrected for its size", "program": "VASP 6.6.1, with our DFT code for the band gap and the permittivities, our DFT code for the step to the valence-band top, our DFT code for the search for higher spins, and pydefect 0.10.1 for the correction", "known_error": "This sort of defect wasn't checked systematically, but donors' levels deeper than 0.1 eV were 0.4 eV from measured ones on average, and anion vacancies' 0.2 eV. Any check of this hybrid's levels against measurement, here or in the notes, used r²SCAN's step from the supercell's highest filled level to the valence-band top. None was repeated with the hybrid's own step, which is used here. That step is calculated in our DFT code, and is taken to be the same in VASP."}, "caution": "Some of these results are doubtful; see the notes after them.", "values": {"host_band_gap_eV": 0.98, "stable_charges": [1, -1], "further_charges_may_be_stable": true, "transition_levels": [{"charges": "+1/-1", "above_valence_band_eV": 0.88, "below_conduction_band_eV": 0.1}]}, "structure": {"cell": {"a": 7.276, "c": 17.762}, "sites": [["Cu", "3a", 0, 0, 0], ["Cu", "9b", 0.1632, 0.8368, 0.2067], ["Sn", "3a", 0, 0, 0.4279], ["P", "3a", 0, 0, 0.873], ["P", "9b", 0.1631, 0.8369, 0.832], ["P", "9b", 0.1647, 0.8353, 0.7092], ["P", "9b", 0.1713, 0.8287, 0.3326]], "relaxed_in": "r²SCAN", "starting_structure": "a calculated one from the Materials Project"}, "ground_state": {"method": "r²SCAN", "program": "our DFT code", "energy_above_hull_meV_per_atom": 0, "magnetic_order": "none"}, "notes_on_the_results": {"notes": ["Charges from +3 to −3 were calculated, in a supercell of 60 atoms whose images lie 10.3 Å apart. There, at one mean-value k-point, away from Γ, VASP relaxed 23 defect structures with PBEsol, and then, with r²SCAN, the best at each charge that the defect held. A relaxation stops, often at its first step in the second functional, once it is predicted to gain under 4 meV more in the first or 8 meV in the second, and that gain is counted. One that runs out of steps may have up to 50 meV left. The size correction (after Kumagai and Oba) uses a static permittivity of 15.1 to 16.4 by axis. Of three sites it is on the one that is lowest at a charge of +1, by 0.22 and 0.25 eV in PBEsol. Its other charges were started only there, and on another site its levels may differ. Of the four sites that P has, only three were calculated.", "VASP then ran DD-RSH-CAM on four of the defect's structures and on the perfect cell, with the atoms held. Those are the states that were stable in r²SCAN or might become so, and the hybrid hasn't tested any other charge. The valence-band top is the perfect cell's highest level, moved by DD-RSH-CAM's own step from its k-point to the true top, and the gap of 1.0 eV is DD-RSH-CAM's by our DFT code. These values leave out spin–orbit coupling, which hardly changes the ground state's gap. The step from the perfect cell's highest filled level to the valence-band top is 0.23 eV, by two DD-RSH-CAM runs in our DFT code on r²SCAN's structures: the perfect supercell at its one k-point, and the crystal's own cell on a k-mesh. Having only one k-point shifts that level, usually downwards through the exact exchange, and counting the step from it cancels that error. DD-RSH-CAM's share of exact exchange falls from 100% at short range to 7% at long range, which is the inverse of the crystal's electronic permittivity, and is half way between at 0.4 Å. In our tests DD-RSH-CAM gives Cu₂O its measured gap, but makes those of CuCl, CuBr and CuI 0.5 to 0.8 eV too wide.", "As the Fermi level rises through the gap, the defect's charge goes from +1 to −1. (+1/−1) lies 0.88 eV above the valence-band top and 0.10 eV below the conduction-band bottom. It takes more than one electron at once, but there the charge 0 lies 0.01 eV higher, so near that a negative U isn't shown.", "Counting from the valence-band top, the study from r²SCAN's energies, in HSE06's gap of 1.0 eV, has (+1/0) at 0.86 eV; (0/−1) at 0.95 eV. That puts (+1/0) 0.19 eV and (0/−1) 0.10 eV below HSE06's conduction-band bottom.", "At a charge of +1, its 2 nearest P (at first 2.20 Å away) move about 0.2 Å inwards, and its nearest Cu (at first 2.24 Å away) moves about 0.3 Å outwards. At a charge of −1, its 2 nearest P (at first 2.20 Å away) move about 0.3 Å inwards, and its nearest Cu (at first 2.24 Å away) moves about 0.3 Å outwards.", "Where a closed shell's last filled and first empty orbitals lay close in energy and were at least partly localised, our DFT code relaxed it in r²SCAN both without spin and as a triplet. For the charge of −1, where they lay 0.35 eV apart, the triplet was then relaxed in VASP too, and there it lies 0.04 eV lower than the closed shell, and so takes its place. So the spin at −1 is unsure in r²SCAN. Our DFT code then ran DD-RSH-CAM on both spins, each held at its own structure in r²SCAN. In DD-RSH-CAM the triplet at −1 is 0.12 eV higher than the closed shell. That is too near for DD-RSH-CAM to settle the spin. No state with opposed spins and no net moment was sought.", "The level (+1/−1) lies so near the conduction-band bottom that the charge −1 may not be stable.", "The remaining notes are on the crystal's structure and ground state.", "At its size, the gap in r²SCAN is typically 20 to 40% too narrow, by our tests, and can be under half the real one."]}, "run_times": {"this_property": ["Our DFT code, r²SCAN DFPT permittivity and Born charges with their ground state (15 atoms, 108 k-points, 6×6×6 k-mesh for the density and further k-points of its own for the field's response): 98 s on 16 vCPUs (AMD EPYC).", "Our DFT code, RPA@r²SCAN dielectric matrix at one q-point with its ground state (15 atoms, 4 k-points, 1,132 empty bands, 150 eV screening cutoff): 30 s on 16 vCPUs (AMD EPYC).", "Our DFT code, DD-RSH-CAM single point (15 atoms, 4×4×4 k-mesh): 72 s on 16 vCPUs (AMD EPYC).", "Our DFT code, DD-RSH-CAM's screened stand-in single point with band energies (15 atoms, 4×4×4 k-mesh, bands at 2 k-points): 1.9 min on 16 vCPUs (AMD EPYC).", "Our DFT code, r²SCAN single point (15 atoms, 50 k-points): 9 s on 4 vCPUs (Intel Xeon Platinum 8488C).", "Our DFT code, HSE06 single point with band energies (15 atoms, 4×4×4 k-mesh, bands at 2 k-points): 75 s on 16 vCPUs (AMD EPYC).", "Our DFT code, r²SCAN single point with band energies (15 atoms, 4×4×4 k-mesh, bands at 4 k-points): 8 s on 4 vCPUs (AMD EPYC).", "Our DFT code, r²SCAN DFPT Γ-point phonons, permittivity and Born charges with their ground state (15 atoms, 108 k-points, 6×6×6 k-mesh for the density and further k-points of its own for the field's response): 2.6 min on 16 vCPUs (AMD EPYC).", "pydefect, finite-size charge corrections, 31 runs: 2 to 4 s each on 4 vCPUs, summing to 83 s.", "Our DFT code, r²SCAN relaxation of a supercell's atoms, to compare its spins, 2 runs (59 atoms, 1 k-point): 1.8 min (3 steps) and 12 min (spin-polarised, 12 steps) on 4 vCPUs (Intel Xeon).", "Our DFT code, DD-RSH-CAM single point of a supercell, to compare its spins, 2 runs (59 atoms, 1 k-point): 83 s and 4.0 min (spin-polarised) on 4 vCPUs (Intel Xeon).", "Our DFT code, DD-RSH-CAM single point of the perfect supercell for the step to the valence-band top (60 atoms, 1 k-point): 18 s on 16 vCPUs (Intel Xeon).", "Our DFT code, DD-RSH-CAM single point with band edges for the step to the valence-band top (15 atoms, 125 k-points): 44 s on 16 vCPUs (Intel Xeon).", "Its runs, timed or not, include those on the perfect crystal, and the semilocal search for the defect's structures."]}}